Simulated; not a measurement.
{"formula": "Na3Sb", "space_group": "P6_3/mmc", "property": "an insulator's gap by self-consistent GW, with excitons in the screening", "method": {"name": "QSGW with the vertex, starting from the crystal as relaxed in r²SCAN+rVV10", "program": "VASP 6.6.1; our DFT code", "as_run": ["QSGW with the vertex, by VASP on top of our DFT code's G₀W₀, on the structure that r²SCAN+rVV10 relaxed in our DFT code, without spin–orbit coupling or phonons. Starting from HSE06, the levels and orbitals are iterated in both G and the screening, first plainly and then with the attraction between electrons and holes in the screening."], "by_quantity": ["band gap, least direct gap: QSGW with the vertex"], "in_general": "Quasiparticle self-consistent GW, with a vertex that adds the attraction between electrons and holes to its screening, and so removes most of plain QSGW's excess. A like method missed measured gaps by 0.3 eV on average over 101 crystals (Großmann and colleagues, 2025). Spin–orbit coupling and phonons, which both narrow gaps, are left out. Our DFT code calculates the first step and VASP the further cycles. Our own scripts extrapolate the first step in plane waves and k-points, add the cycles' change, corrected for their coarse mesh, and interpolate onto denser bands.", "caveats": ["The vertex's step is from 8 k-points, with 26 filled bands and 48 empty ones. The numerical error is about ±0.14 eV, its largest part from the vertex's bands and cycles."]}, "notes": ["QSGW with the vertex, by VASP on top of our DFT code's G₀W₀, on the structure that r²SCAN+rVV10 relaxed in our DFT code, without spin–orbit coupling or phonons. Starting from HSE06, the levels and orbitals are iterated in both G and the screening, first plainly and then with the attraction between electrons and holes in the screening.", "The attraction between electrons and holes makes the electrons screen more strongly, and that is what narrows the gap."], "structure": {"cell": {"a": 5.305, "c": 9.436}, "sites": [["Na", "2b", 0, 0, 0.25], ["Na", "4f", "1/3", "2/3", 0.5832], ["Sb", "2c", "1/3", "2/3", 0.25]], "relaxed_in": "r²SCAN+rVV10", "starting_structure": "a measured one from the Crystallography Open Database"}, "values": {"band_gap_by_QSGW_with_the_vertex_in_eV": 1.62, "least_direct_gap_by_QSGW_with_the_vertex_in_eV": 1.62}, "notes_on_the_results": {"notes": ["Band gap by QSGW with the vertex: 1.62 eV, direct, at Γ.", "Between the two edge states HSE06 gives a gap of 1.04 eV, one step of GW from it gives 1.54, QSGW gives 1.86 and QSGW with the vertex gives 1.62.", "Spin–orbit coupling narrows r²SCAN's gap by 0.17 eV, which isn't included."], "on_the_method": {"uncertainty_of_the_calculation": {"band gap": "0.14 eV"}}}, "run_times": {"this_calculation": ["Our DFT code, G₀W₀@HSE06 quasiparticle energies with their ground state (8 atoms, 32 k-points, 564 bands, 100 eV screening cutoff): 83 s on 4 vCPUs (Intel Xeon).", "Our DFT code, G₀W₀@HSE06 quasiparticle energies with their ground state (8 atoms, 75 k-points, 564 bands, 100 eV screening cutoff): 29 s on 16 vCPUs (Intel Xeon).", "Our DFT code, G₀W₀@r²SCAN quasiparticle energies with their ground state, 3 runs (8 atoms, 4 k-points): from 7 s (564 bands, 100 eV screening cutoff) to 22 s (1,155 bands, 165 eV screening cutoff) on 4 vCPUs (Intel Xeon), summing to 38 s.", "Our DFT code, G₀W₀@r²SCAN quasiparticle energies with their ground state (8 atoms, 4 k-points, 2,237 bands, 260 eV screening cutoff): 28 s on 16 vCPUs (AMD EPYC).", "Our DFT code, r²SCAN+rVV10 single point with band energies, 2 runs (8 atoms, 144 k-points): 5 s (bands at 4 k-points) and 6 s (bands at 9 k-points) on 4 vCPUs.", "Our DFT code, r²SCAN single point, 2 runs (8 atoms): 5 s (75 k-points) and 6 s (196 k-points) on 4 vCPUs (Intel Xeon).", "Our DFT code, r²SCAN single point with band energies, 2 runs (8 atoms, 75 k-points): 4 s (bands at 3 k-points) and 7 s (bands at 48 k-points) on 4 vCPUs (Intel Xeon).", "Our DFT code, r²SCAN+SOC single point with band energies (8 atoms, 75 k-points, with a search for the band edges over many further k-points): 6 s on 16 vCPUs (AMD EPYC)."]}}